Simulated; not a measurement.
{"formula": "Hf2NiSi2", "space_group": "C2/m", "property": "Bader charges", "method": {"name": "r²SCAN, with Bader's analysis of the density", "program": "our DFT code", "known_error": "In our tests on over 100 crystals, our DFT code's and VASP's mean charges of an element differed by 0.01 e in the median, and by about 0.3 e at most, in perchlorates, where our DFT code's match a calculation with all the electrons."}, "notes": ["Sites are numbered by element in the order of the structure's list, and are given only where an element's atoms differ by 0.05 e or more.", "A Bader charge is not an oxidation state: in a salt it's usually smaller, and in an alloy it also counts how the atoms share the space.", "Our own script averages the atoms' charges, and gives any maximum of the density on a bond between two like atoms of a non-metal or metalloid to those atoms.", "Electrons between the atoms, as in an electride, count as an atom's unless the density has a maximum there.", "The values leave out spin–orbit coupling."], "structure": {"cell": {"a": 9.665, "b": 3.855, "c": 9.386, "beta": 117.85}, "sites": [["Hf", "4i", 0.0028, 0, 0.1761], ["Hf", "4i", 0.1894, 0, 0.6026], ["Ni", "4i", 0.2811, 0, 0.1478], ["Si", "4i", 0.3542, 0, 0.9358], ["Si", "4i", 0.4809, 0, 0.6184]], "relaxed_in": "r²SCAN", "starting_structure": "a calculated one, made by putting other elements into a structure from the Materials Project or the Crystallography Open Database and relaxing it with the learned potential PET-OMat"}, "values": {"mean_charges_e": {"Hf": 1.48, "Ni": -0.92, "Si": -1.02}, "charges_of_unlike_sites_e": {"Hf1": 1.55, "Hf2": 1.41, "Si1": -0.62, "Si2": -1.41}, "mean_basin_volumes_Å3": {"Hf": 14.2, "Ni": 14.0, "Si": 17.4}}, "ground_state": {"method": "r²SCAN", "program": "our DFT code", "energy_above_hull_meV_per_atom": 0, "magnetic_order": "none"}, "run_times": {"this_property": ["Our DFT code, r²SCAN single point with Bader charges (10 atoms, 540 k-points): 21 s on 16 vCPUs (AMD EPYC)."]}}